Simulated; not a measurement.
{"formula": "Ca2AgAu2Zn", "space_group": "Ibam", "property": "relaxed structure and formation energy", "method": {"name": "r²SCAN", "program": "dft", "known_error": "On alloys and other crystals with few anions or none in our tests, it missed measured formation enthalpies by 0.05 eV per atom and volumes by 1.5% on average. Its competing phases and elements may have used any of our builds. Put on one zero, their energies agreed within 0.13 meV per atom in nine of ten, but about one magnetic run in fifty ended in another state."}, "notes": ["A learned potential took the relaxation's first steps, and DFT finished it. No distortion of lower symmetry was looked for, except any that an order of spins or orbitals brings, so the crystal may be unstable against one.", "The values with spin–orbit coupling rest on a further run, with no atom moved. All the others leave it out.", "The hull is built from a list of measured and predicted phases of these elements, in the same method. Most of those were relaxed by a learned potential and then loosely by DFT, which in a few left the potential's cell as it was.", "In our tests the cohesive energies of 22 transition metals missed by 0.4 eV per atom on average, and a compound carries its elements' errors in proportion.", "The states at the Fermi level are averaged over about 0.1 eV.", "The formation energy is relative to fcc Ca, fcc Ag, fcc Au and hcp Zn.", "Our list of phases has no other structure of this formula, so none was compared."], "structure": {"cell": {"a": 6.056, "b": 14.613, "c": 6.039}, "sites": [["Ca", "8j", 0.234, 0.1694, 0], ["Ag", "4a", 0, 0, 0.25], ["Au", "8j", 0.2239, 0.3807, 0], ["Zn", "4b", 0.5, 0, 0.25]], "relaxed_in": "r²SCAN", "before_relaxation": {"source": "a calculated one from the Alexandria database", "space_group": "Ibam", "cell": {"a": 6.085, "b": 14.993, "c": 5.997}, "sites": [["Ca", "8j", 0.2306, 0.1699, 0], ["Ag", "4a", 0, 0, 0.25], ["Au", "8j", 0.2227, 0.3768, 0], ["Zn", "4b", 0.5, 0, 0.25]]}}, "values": {"formation_energy_eV_per_atom": -0.583, "energy_above_hull_meV_per_atom": 36, "cohesive_energy_eV_per_atom": 3.14, "band_gap_eV": 0.0, "states_at_fermi_level_per_eV_per_atom": 0.49, "unenhanced_sommerfeld_coefficient_mJ_per_K2_per_mol_of_atoms": 1.15, "density_g_per_cm3": 8.05, "volume_Å3_per_atom": 22.27, "magnetic_order": "none", "formation_energy_with_spin_orbit_eV_per_atom": -0.592, "band_gap_with_spin_orbit_eV": 0.0, "states_at_fermi_level_with_spin_orbit_per_eV_per_atom": 0.45, "dimensions_of_bonding": 3, "is_polar": false, "nearest_neighbours_Å": {"Au–Zn": 2.68, "Ag–Au": 2.85, "Ca–Au": 3.06}, "neighbours": {"Ca": "5 Au at 3.06 to 3.17 Å, 2 Ag at 3.23 Å, 2 Zn at 3.32 Å and 4 Ca (2 at 3.83 and 2 at 3.84 Å)", "Ag": "4 Au at 2.85 Å, 2 Ag at 3.02 Å, 2 Zn at 3.03 Å and 4 Ca at 3.23 Å [distorted cuboctahedron]", "Au": "2 Zn at 2.68 Å, 2 Ag at 2.85 Å and 5 Ca at 3.06 to 3.17 Å", "Zn": "4 Au at 2.68 Å, 2 Zn at 3.02 Å, 2 Ag at 3.03 Å and 4 Ca at 3.32 Å [cuboctahedron]"}, "lowest_mixture_of_other_formulas": [{"formula": "CaAgAu", "space_group": "Pnma", "share_of_atoms": 0.5, "formation_energy_eV_per_atom": -0.579, "structure_is_by_analogy": true}, {"formula": "CaAuZn", "space_group": "Pnma", "share_of_atoms": 0.5, "formation_energy_eV_per_atom": -0.66, "structure_is_by_analogy": true}], "energy_above_that_mixture_meV_per_atom": 36}, "notes_on_the_results": {"notes": ["No lower state came from starting with parallel or opposed spins."]}, "run_times": {"relaxation_and_ground_state": ["The learned potential PET-MAD, first guess at the structure, which DFT may not use (12 atoms): 14 s on 4 vCPUs (AMD EPYC).", "r²SCAN single point, 8 runs (12 atoms): from 7 s (120 k-points, light settings) to 39 s (120 k-points, spin-polarised, light settings) on 4 vCPUs (AMD EPYC), summing to 3.0 min.", "r²SCAN single point, 3 runs (spin-polarised, light settings): from 11 s (12 atoms, 120 k-points) to 21 s (24 atoms, 60 k-points) on 16 vCPUs (AMD EPYC), summing to 51 s.", "r²SCAN relaxation, 2 runs (12 atoms): 11 s (320 k-points, 4 steps) and 15 s (147 k-points, 6 steps) on 16 vCPUs (AMD EPYC).", "r²SCAN single point with band energies (12 atoms, 200 k-points, bands at 169 k-points): 16 s on 16 vCPUs (AMD EPYC).", "r²SCAN single point with density of states (12 atoms, 64 k-points, 512-point k-mesh for the density of states): 9 s on 16 vCPUs (AMD EPYC).", "r²SCAN+SOC single point with density of states (12 atoms, 64 k-points, 512-point k-mesh for the density of states): 40 s on 16 vCPUs (AMD EPYC).", "Together these used 51 vCPU-minutes."]}}